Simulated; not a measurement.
{"formula": "Er3CuGeS7", "space_group": "P6_3", "property": "orbital make-up of the electronic states", "method": {"name": "r²SCAN, with Löwdin's projections of the states", "program": "our DFT code", "known_error": "In our tests on 61 crystals, our DFT code and VASP agreed within 0.05 eV on a centre and 1 point on a share nine times in ten, but another choice of orbitals often changes a share by 10 to 60% of itself, and typically moves a centre by 0.1 eV, or by 0.3 for an early metal's d and 0.7 for a metal's p."}, "notes": ["Our DFT code projects the states on free atoms' orbitals, made orthogonal by Löwdin's method, and our own script averages over energy, so counts and shares are approximate.", "A shell's centre is the mean energy of the middle 80% of its filled states, over all its element's atoms, and its marks are the means around their 10% and 90% points. Its count includes its share of the bonds, so a formally empty shell has one too.", "Energies are from the valence-band top, and states are counted down to −12 eV, or −17 for Er 5d, Ge 4s, Ge 4p and S 3p. A shell may have gaps between its marks, so its centre is a mean and needn't be a level. Weight in a distant band can pull a mark far out, and the centre too.", "The shares of the highest filled and the lowest empty state are means over any states that are degenerate with them. Those within 0.3 eV can differ, since a flatter band nearby can outweigh that state.", "The rest of the states lies in shells that aren't named, such as most elements' outer s, or in no orbital, as between the atoms. Most metals' empty p shells aren't projected on, so their neighbours' counts and shares take in part of that weight.", "The d shell of Er is wide enough to take in part of the neighbours' states, so its weight in the filled states can be too high.", "The remaining notes are on the crystal's structure and ground state.", "Er is calculated as trivalent, with its 4f electrons held in the core, so their moment and levels are left out. Its PAW file is pslibrary's, regenerated with an added f projector that was set by agreement with VASP.", "r²SCAN puts Cu's and Ag's filled d levels too high, so such a compound's gap is typically 0.6 to 1.1 eV too narrow, and can close."], "values": {"filled_shells": {"Er 5d": {"electrons_per_atom": 1.8, "centre_eV": null, "lower_mark_eV": null, "upper_mark_eV": -1.0}, "Cu 3d": {"electrons_per_atom": 9.7, "centre_eV": -1.83, "lower_mark_eV": -3.6, "upper_mark_eV": -0.5}, "Ge 4s": {"electrons_per_atom": 1.2, "centre_eV": -10.41, "lower_mark_eV": -14.6, "upper_mark_eV": -6.3}, "Ge 4p": {"electrons_per_atom": 2.2, "centre_eV": null, "lower_mark_eV": null, "upper_mark_eV": -2.7}, "S 3p": {"electrons_per_atom": 4.7, "centre_eV": -2.84, "lower_mark_eV": -5.0, "upper_mark_eV": -0.9}}, "shares_within_0.3_eV_of_the_valence_band_top_percent": {"S 3p": 59, "Cu 3d": 31, "Er 5d": 7, "the rest": 3}, "shares_within_0.3_eV_of_the_conduction_band_bottom_percent": {"S 3p": 34, "Er 5d": 25, "Ge 4s": 24, "Ge 4p": 2, "Cu 3d": 1, "the rest": 14}, "shares_of_the_highest_filled_state_percent": {"S 3p": 66, "Cu 3d": 28, "Er 5d": 4, "the rest": 2}, "shares_of_the_lowest_empty_state_percent": {"S 3p": 32, "Ge 4s": 26, "Er 5d": 22, "Ge 4p": 2, "the rest": 17}}, "structure": {"cell": {"a": 9.706, "c": 5.886}, "sites": [["Er", "6c", 0.1407, 0.3593, 0], ["Cu", "2a", 0, 0, 0.086], ["Ge", "2b", "1/3", "2/3", 0.4199], ["S", "2b", "1/3", "2/3", 0.7938], ["S", "6c", 0.0961, 0.5735, 0.2586], ["S", "6c", 0.1068, 0.2609, 0.5589]], "relaxed_in": "r²SCAN", "starting_structure": "a calculated one from the Materials Project"}, "ground_state": {"method": "r²SCAN", "program": "our DFT code", "energy_above_hull_meV_per_atom": 0, "magnetic_order_without_4f_moments": "none"}, "notes_on_the_results": {"notes": ["Part of Er 5d lies far down, among the s bands, which pull its lower mark down to −12.5 eV, and can pull its centre too, which comes out at −4.00 eV, so neither is given as a value.", "Part of Ge 4p lies far down, among the s bands, which pull its lower mark down to −13.1 eV, and can pull its centre too, which comes out at −6.96 eV, so neither is given as a value."]}, "run_times": {"this_property": ["Our DFT code, r²SCAN single point with density of states (24 atoms, 45 k-points, 490-point k-mesh for the density of states): 78 s on 16 vCPUs (AMD EPYC)."]}}